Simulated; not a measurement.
{"film": "RuAl", "face": "RuAl(110)", "precursor": "[RuCl2(CO)3]2", "co_reactants": ["AlH(CH3)2"], "about": "A calculated cycle of thermal atomic layer deposition (ALD), in growth on one face of the film itself, so it says nothing of nucleation on another material. Its values are calculated, and use a measurement only where they say so. The precursor and the process may never have been tried, and volatility wasn't calculated. * marks an adsorbed species, (g) a gas and (s) a solid. Formulas show which atoms are joined, and no multiple bonds.", "caveat": "In rev-vdW-DF2's tests of this slab with Cl, CO and an adatom, a finer k-mesh than the energies' moved an energy of adsorption by up to 0.007 eV (0.4%), a wider cell (where the site was the same) by 0.01 eV (0.6%), and more held layers by 0.05 eV (2.7%), where the percentages are of those energies' mean size. The clean slab has no moment in rev-vdW-DF2, but r²SCAN+rVV10 has a magnetic state that is 1 meV an atom lower, which isn't used.", "series": ["Thermal ALD on RuAl(110) with AlH(CH3)2, in which the metal's precursor changes", "Thermal ALD on RuAl(110) from [RuCl2(CO)3]2, in which the co-reactant changes", "Thermal ALD from [RuCl2(CO)3]2 and AlH(CH3)2, in which the film or its face changes"], "conditions": "[RuCl2(CO)3]2 at 10 Pa for 2 s, then AlH(CH3)2 at 100 Pa for 10 s, each followed by 5 s in vacuum. Single RuCl2(CO)3 units are in equilibrium with larger molecules, which are taken to land as such units with no barrier. Single AlH(CH3)2 units are in equilibrium with larger molecules, which are taken to land as such units with no barrier.", "method": {"slab": "The slab was cut from the crystal at rev-vdW-DF2's lattice (a = 2.993 Å), and is 6.3 Å thick, with its lowest 50% of atoms held and Al and Ru outermost. In rev-vdW-DF2 its surface energy is 42% above that of the lowest face that was tried, (100), at chemical potentials midway between those of the film's equilibria with its two neighbouring solids.", "dft": "Plane-wave PAW DFT in our DFT code. Each adsorbed fragment and each step was calculated alone on a slab about 11 to 14 Å wide. Learned potentials proposed poses and paths, and rev-vdW-DF2 gave the structures and the adsorbates' harmonic vibrations. r²SCAN+rVV10, optB88-vdW and RPBE are single points on those. optB88-vdW is close kin to rev-vdW-DF2, so their agreement shows little. RPBE has no dispersion, and can leave a molecule unbound on those structures, which acts as a false barrier to its landing, so its kinetics means little for bulky precursors. r²SCAN+rVV10 would make this slab a magnet, so for states with a moment it ran without spin, and rev-vdW-DF2's change with spin was added. ", "network": "The steps were listed by rule: the loss of each ligand, the scissions of small fragments, chosen transfers of H and of ligands, and the ways to volatile products. A step outside that list may be faster. A metal complex or silane that any of our cycles doses is taken only in the pose in which it lands, even where a step makes it on the face. Some have a form that is lower by 0.2 to about 2 eV, so such a step can be far too slow. No step here joins C* to C2*, which can matter. The co-reactant by itself runs on all this cycle's steps, which depend on the precursor's ligands, so its own deposit, and whether growth counts as self-limited, can differ greatly between cycles on one face.", "rates": "Harmonic transition-state theory, on the adsorbates' own modes less a saddle's lowest, with those under 50 cm⁻¹ raised to that, and ideal gases with their full entropy. There's no tunnelling, and equivalent paths count once. Diffusion and a molecule's landing in its adsorbed state are assumed to have no barrier. An atom joins or leaves a solid, with no barrier, as a bare adatom. On a flat face a lone one usually lies well above the solid, so the last ligand may leave more easily at a real step or island. A metal atom can also do so with one of the face's O, as at a kink, and in a further run with one halogen. Either can give etching, which may or may not be real. Where DFT's layers of a compound film's own elements, or of Al or Zn, gather into islands, atoms also pass straight between those and the solids, which can speed etching as well as growth, though a step's values are a lone adatom's. Other atoms first have to leave theirs.", "simulation": "Our own mean-field rate equations, with 15 sites a nm² and nothing fitted to measurements, ran from the clean face for up to 100 cycles. Residues can go on building up for thousands, so even a growth that isn't marked as still changing may later fall, or stop. By-products never return, one with a metal, Si or B but no C or H leaves no faster than its vapour pressure in that functional allows (where it isn't also a reactant, and the calculated solids and 100 Pa of O2 can make it up; RPBE's is often many powers of ten above the others', and can give false etching), and the face keeps its structure. In a cycle, residues stay on top and block the face, and a solid that their chemical potentials favour is only noted. The precursor was also run by itself, on the steps that all its cycles on this face share, and once more with its metal's carbides, nitrides, oxides and phosphides free to grow and one atomic layer of the film within reach. Any carbon of its own can also become graphite, with no barrier, in a third such run, and in no other. In those three its own O, and its N except on a nitride, are crowded as its other fragments are. No other solid has a surface of its own, so the model can miss the growth of an oxide that ends a real window. The cycles ended sooner only where they repeated exactly, or were very slow to integrate. Any others are marked as still changing if their deposit varied by over 5% plus 0.005 atoms a nm² in the last 30, unless they swing. A swing's mean can depend on the time steps. The metal and each calculated compound of the film's two elements can grow, with no barrier to nucleation or to mixing, though a bare metal atom reaches a compound only through its pure solid, and one atomic layer of the earlier film can react in each cycle, or in the whole of a reactant's run by itself. Many windows rest on that depth. Bare foreign adatoms that are under 1e-20 a site name no solid, unless the face also holds islands of them, or bare carbon chains. A gas whose solids weren't calculated is assumed to have another halide's vapour pressure: RuCl3 takes RuI3's. In rev-vdW-DF2 at 300 °C, 37 pairs of one metal's like chlorides, bromides and iodides, of which at least one was under 100 Pa, differed by a mean 0.8 powers of ten (6% of the free energy of vaporisation), and Mo's and Rh's fluorides by up to 4.", "crowding": "A fragment's binding weakens as in DFT's layers of it, or of one with the same two or more atoms other than H, and steeply beyond the densest, which a small cell can make too sharp for a large ligand. Any other, and NH3, is raised by the layer's spreading pressure times its van der Waals footprint, and if it's volatile by at most its binding. Any attraction in DFT's layers is left out, unless single atoms gather into islands. A gas with a calculated vapour pressure counts as volatile above 1e-4 Pa, a sharp switch that can itself start or stop the growth. Only this cycle's own layers lend their curves, so another cycle on this face may crowd the same fragment differently. A molecule that may lie on top of the layer takes almost no room, so one that evaporates slowly can pile up past a layer. A metal complex's saddle is raised as its reactants are, and any other by the mean of its two sides. There are no hydrogen bonds between unlike species, so NH3 and H2O are hindered too much. In 5678 of our rev-vdW-DF2 calculations of a fragment or a saddle in a layer of another, made after this rule was chosen, the mean rise was 0.52 eV, and 0.80 eV by this rule, whose mean error was 0.50 eV (77% of the rises' mean size). 40% of those layers were of O, CO, Cl or F, and 75% on pure metals. A full layer can jam, since a step's products need their whole size in it, which can give a false lack of growth. Growth can be very sensitive to those sizes: making one residue 7% smaller cut one cycle's a hundredfold, and giving fragments that differ only in H their own sizes, in place of one, moved some onsets by over 200 K, in several functionals alike. The model also assumes that H crowds only H, that bare metal atoms crowd only each other, that a co-reactant's own O, N, halogen, Si, B, Al or Zn species crowd only each other (but for O beside a halide or oxide precursor), and that all the rest crowd each other. In DFT's layers those groups do crowd each other. The assumption stands in for a real layer's defects and for reactions on top of it, so the groups' amounts can add up to more than a real face holds. One further run has a single group."}, "checks_against_measurements": ["This model missed our pass mark against published processes (70% of each outcome right, and temperatures within 50 K, better than guessing their median and 75% in order). So did an earlier version, whose cases guided its changes. It ran at its own doses, on flat faces, and is fitted to no case, but wasn't built blind to any. Growth counted, self-limited or not, at any temperature that the paper tried, unless one foreign solid stayed favoured. The figures are rev-vdW-DF2's. Its new cases are too few for a pass. Of 6 processes that grew the metal, it grew it in 3, but all of those are just old cases with one more dose. In 6 that grew an oxide or a nitride, it grew no metal, but nothing else either. For 7 precursors, its temperatures of decomposition were a mean 219 K from the published ones (42% of the absolute temperature; +162 K with its sign), or 120 K (23%; +40 K) if their carbon can become graphite, against 85 K for guessing their median. Many of the published ones are only upper bounds, and one is disputed. On the old cases, which are no test of the changes, it grew the metal in 19 of the 24 that did (RPBE in 4, and rev-vdW-DF2 in 2 if every adsorbate crowds every other), and wrongly in 3 of the 11 that didn't. It was off by 78 K (16%; +58 K) in 18 lowest reported temperatures of growth, against 47 K for guessing, and by 267 K (50%; +255 K) in 8 of decomposition, or 126 K (24%; +37 K) with graphite, against 86 K. Temperatures outside 50 to 650 °C count as those ends, and without graphite 9 of the 15 precursors didn't decompose below 650 °C. Most of the processes that grew the metal burn the ligands of Ru, Rh or Ir, and none confirms the model's growth from a chloride, or of a silicide or an aluminide.", "The model also missed our pass mark on published processes for Co, Cu, Ni, Pt, W and four nitrides, with no silicide or aluminide among them. They were listed beforehand, but the model was then changed after runs on closely related cycles, and a few weren't calculated. In rev-vdW-DF2 it grew the metal in 13 of 15 that did (7 if every adsorbate crowds every other, and 4 in RPBE), though two of those were only a Cu precursor's own decomposition. The count stayed at 13 until more of nitrogen's steps were added, which made it 14, but that came after these results had been seen, so the gain is no test. It grew the metal in just 2 of 12 more that had been set aside as poorer tests. It grew a conducting nitride in 2 of 10 that did, and only from 450 °C. Of 28 that gave an oxide, another nitride or nothing, it wrongly grew the conductor in 11 (4 with that crowding), and nothing in 14. With O₂ or O₃ as the only co-reactant, all 12 processes of Co, Cu, Ni and W really gave oxides, but it gave the metal in 7. It was off by a mean 122 K (23% of the absolute temperature; +89 K with its sign) in 11 lowest reported temperatures of growth, most of all on the nitrides, against 79 K for guessing their median. In 11 temperatures of decomposition, many only bounds and none on Cu or Ni, it was off by 264 K (51%; +264 K), or 135 K (26%; +84 K) with graphite, against 66 K. Those figures count as 650 °C the 2 that didn't grow below that, and the 7 that didn't decompose (1 with graphite).", "Against the tabulated enthalpies of 26 whole reactions of 12 precursors (halides, carbonyls and RuO₄), for each molecule of precursor, the mean absolute error was 1.57 eV (47% of the mean size) in rev-vdW-DF2, 1.59 (47%) in r²SCAN+rVV10, 1.94 (57%) in optB88-vdW and 1.76 (52%) in RPBE. Every one was too far uphill in every method, so the methods' spread doesn't show this error. VASP repeated three of them in all but RPBE, and was a further 0.05 to 0.36 eV uphill (2% to 13% of the error). In rev-vdW-DF2, 93 differences between them of over 0.3 eV (5.1 on average) were 15% off, and 95% had the right sign. So rev-vdW-DF2 missed our pass mark (0.5 eV and 15%). For 3 that burn two precursors' ligands, the mean absolute error was 5.53 eV (8.9% of the mean size) in rev-vdW-DF2, 4.46 (7.1%) in r²SCAN+rVV10, 5.67 (9.1%) in optB88-vdW and 4.88 (7.8%) in RPBE. So rev-vdW-DF2 missed our pass mark (the same).", "Against 15 barriers of small molecules on Ru, Rh, Ir and NiAl, derived from measurements (three are those of functionals that match molecular beams, one of them RPBE), the mean absolute error was 0.41 eV (46% of the mean size) in rev-vdW-DF2, 0.50 (55%) in r²SCAN+rVV10, 0.35 (39%) in optB88-vdW and 0.16 (18%) in RPBE. On average rev-vdW-DF2 put the 7 from the gas 0.56 eV (77%) too low, the 5 splittings on the surface 0.29 eV (31%) too low and the 3 recombinations 0.28 eV (22%) too high. In rev-vdW-DF2, 29 differences between them of over 0.2 eV (0.87 on average) were 58% off, and 86% had the right sign. So rev-vdW-DF2 missed our pass mark (0.2 eV and 25%, with differences under 50% off and 85% right in sign). RPBE met it. Trends between faces are barely tested. No measured case had a halogen, a precursor or a large ligand, or was on Mo or a silicide.", "Against 9 binding energies of H, O and small molecules on Ru, Rh and Ir, derived from measurements, the mean absolute error was 0.33 eV (29% of the mean size) in rev-vdW-DF2, 0.49 (43%) in r²SCAN+rVV10, 0.33 (29%) in optB88-vdW and 0.29 (25%) in RPBE. In rev-vdW-DF2, all of them were too strong. RPBE's error is mostly that of NH₃ and two alkanes, which it binds too weakly or not at all. In rev-vdW-DF2, 7 differences between them of over 0.2 eV (0.61 on average) were 25% off, and 100% had the right sign. So rev-vdW-DF2 missed our pass mark (0.2 eV and 25%, with differences under 50% off and 85% right in sign). Trends between faces are barely tested. No measured case had a halogen, a precursor or a large ligand, or was on Mo or a compound."], "this_network": {"fragments": 71, "steps": {"with a saddle": 106, "with no saddle on their lowest proposed path": 4, "with an estimated top": 8, "dropped, since a fragment of theirs falls apart by itself": 3, "left out for want of a value": 1}, "layers": 15, "left_out": ["AlH(CH3)2Cl* + RuCl(CO)3* → Ru(CH3)Cl(CO)3* + AlH(CH3)Cl*"]}, "how_steps_are_given": "Each functional's list is the reaction energy and the barrier (electronic, in eV), and log10 of the rate constant per second at 200, 300 and 400 °C. All are for the bare face, and count from reactants that lie apart, so crowding changes them. A rate is the constant times each reactant's coverage, and a landing's is for one site at its dose's pressure. The bonds and the prefactor are rev-vdW-DF2's, and the prefactor goes with the electronic barrier at 300 °C. The lists of fastest steps rank only scissions, chosen transfers and desorption, and not additions or most other reverse steps, which may be faster.", "cycle": {"simulation": "rev-vdW-DF2's at 100 °C", "outcome": "growth, off the film's composition, with solid C favoured; the co-reactant by itself, from the clean face, goes on depositing its own metal", "its last cycle's balance for each Ru atom, to two figures, without traces but with side reactions, which an endless supply of gas can make huge": "0.28 [RuCl2(CO)3]2(g) + 0.43 RuCl2(CO)3(g) + 4.1 AlH(CH3)2(g) → 0.019 Ru4Al13(s) + 0.92 RuAl2(s) + 2 AlH(CH3)Cl(g) + 1.2 C2H4(g) + 1.8 C2H2(g) + 3 CO(g) + 5.7 H2(g) + 0.26 CH4(g)", "doubt": "For its gases to leave at 100 °C, the model's crowding has to weaken their binding: AlH(CH3)Cl's by at least 1.5 eV and C2H2's by at least 1.8 eV. On a real face they may stay, or react in another way.", "route": "One closed route along that cycle's net flows, for one unit of RuAl2. Others run beside it, so its net reaction needn't be the balance.", "net": {"reaction": "1/2 [RuCl2(CO)3]2(g) + 4 AlH(CH3)2(g) → RuAl2(s) + 2 AlH(CH3)Cl(g) + 3 C2H2(g) + 3 CO(g) + 7 H2(g)", "electronic energy, and free energy at 200, 300 and 400 °C with each gas at 1 bar, in eV": {"rev-vdW-DF2": [7.41, 0.15, -1.09, -2.34], "r²SCAN+rVV10": [8.21, 0.96, -0.28, -1.53], "optB88-vdW": [7.53, 0.28, -0.96, -2.21], "RPBE": [6.94, -0.31, -1.55, -2.8]}, "agreement": "The functionals agree on the sign at 300 °C, where they differ by up to 1.27 eV, or 131% of its mean size.", "by_other_methods": {"about": "Enthalpy at 298 K, partly from measurement. The gases and the solid's free atoms are in each method, in Gaussians, with rev-vdW-DF2's vibrations. The atoms condense by their elements' measured enthalpies of sublimation (CRC Handbook, 2000), and a compound forms from its elements in rev-vdW-DF2. It has no spin–orbit coupling, whose lowering of a heavy atom would put deposition further downhill. No rate or simulation uses it. Against the tabulated enthalpies of 12 reductions of gaseous halides and oxides by H₂, the mean absolute error was 0.46 eV (20% of the mean size) in ωB97M-V, 0.55 (23%) in ωB97M(2) and 0.35 (15%) in CCSD(T). So ωB97M-V missed our pass mark (0.5 eV and 15%). On the 26 reactions by which the slabs' methods were checked, the mean absolute error was 0.72 eV (21% of the mean size) in ωB97M-V, 0.85 (25%) in ωB97M(2) and 0.32 (9.4%) in CCSD(T). On the 3 that burn ligands, the mean absolute error was 1.68 eV (2.7% of the mean size) in ωB97M-V, 1.68 (2.7%) in ωB97M(2) and 0.32 (2.1%) in CCSD(T) (on the 1 that gave a value). No scored case had Rh or Ir.", "enthalpy_at_25_°C_eV": {"CCSD(T)": 5.18, "ωB97M-V": 5.53, "ωB97M(2)": 6.06}}}, "doses": [{"dose": "[RuCl2(CO)3]2", "sum": "1/2 [RuCl2(CO)3]2(g) + AlH2(CH3)* + 3 Al* + 3 C2H2* → RuAl2(s) + AlH(CH3)Cl(g) + AlHCl* + 3 C2H2(g) + 3 CO(g)", "steps": [{"step": "[RuCl2(CO)3]2(g) → 2 RuCl2(CO)3*", "times": "1/2", "rev-vdW-DF2": [-7.92, 0.0, 3.6, 3.4, 2.5], "r²SCAN+rVV10": [-9.01, 0.0, 3.6, 3.5, 3.3], "optB88-vdW": [-7.36, 0.0, 3.6, 3.5, 2.9], "RPBE": [-4.23, 0.0, 0.7, -1.3, -2.7]}, {"step": "AlH2(CH3)* → AlH(CH3)* + H*", "rev-vdW-DF2": [0.02, 0.03, 12.4, 12.4, 12.5], "r²SCAN+rVV10": [-0.01, 0.03, 12.6, 12.7, 12.7], "optB88-vdW": [0.03, 0.03, 12.2, 12.4, 12.4], "RPBE": [0.05, 0.05, 12.1, 12.2, 12.3], "bonds_at_the_saddle": "Al–H 2.44 Å", "log10_prefactor": 12.7}, {"step": "C2H2* → C2H2(g)", "times": "3", "rev-vdW-DF2": [3.19, 3.19, -16.3, -10.5, -6.4], "r²SCAN+rVV10": [3.51, 3.51, -19.8, -13.3, -8.8], "optB88-vdW": [3.03, 3.03, -14.6, -9.1, -5.2], "RPBE": [2.44, 2.44, -8.3, -3.9, -0.8], "log10_prefactor": 17.6}, {"step": "RuCl2(CO)3* + Al* → RuCl(CO)3* + AlCl*", "rev-vdW-DF2": [-1.09, 0.44, 8.4, 9.2, 9.8], "r²SCAN+rVV10": [-1.22, 0.59, 6.7, 7.8, 8.6], "optB88-vdW": [-1.07, 0.38, 9.0, 9.7, 10.2], "RPBE": [-1.23, 0.41, 8.7, 9.4, 10.0], "bonds_at_the_saddle": "Ru–Cl 2.67 Å, Cl–Al 2.85 Å", "log10_prefactor": 13.0}, {"step": "RuCl(CO)3* → RuCl(CO)2* + CO*", "rev-vdW-DF2": [-0.07, 0.12, 11.8, 12.0, 12.2], "r²SCAN+rVV10": [0.04, 0.15, 11.5, 11.8, 12.0], "optB88-vdW": [-0.15, 0.05, 12.5, 12.6, 12.7], "RPBE": [-0.49, 0.0, 13.0, 13.1, 13.1], "bonds_at_the_saddle": "Ru–O 2.91 Å", "log10_prefactor": 13.1}, {"step": "RuCl(CO)2* → RuCl(CO)* + CO*", "rev-vdW-DF2": [-0.11, 0.15, 11.1, 11.4, 11.6], "r²SCAN+rVV10": [-0.02, 0.14, 11.3, 11.5, 11.7], "optB88-vdW": [-0.18, 0.15, 11.2, 11.5, 11.6], "RPBE": [-0.32, 0.25, 10.1, 10.6, 10.9], "bonds_at_the_saddle": "Ru–C 2.32 Å", "log10_prefactor": 12.7}, {"step": "RuCl(CO)* → RuCl* + CO*", "rev-vdW-DF2": [-0.28, 0.4, 9.0, 9.8, 10.3], "r²SCAN+rVV10": [-0.16, 0.41, 8.9, 9.7, 10.2], "optB88-vdW": [-0.33, 0.33, 9.8, 10.4, 10.9], "RPBE": [-0.58, 0.2, 11.1, 11.5, 11.8], "bonds_at_the_saddle": "Ru–C 2.66 Å", "log10_prefactor": 13.3}, {"step": "AlCl* + H* → AlHCl*", "rev-vdW-DF2": [-0.06, 0.0, 13.0, 13.1, 13.1], "r²SCAN+rVV10": [-0.06, 0.0, 13.0, 13.1, 13.1], "optB88-vdW": [-0.08, 0.0, 13.0, 13.1, 13.1], "RPBE": [-0.09, 0.0, 13.0, 13.1, 13.1], "bonds_at_the_saddle": "Al–H 2.45 Å", "log10_prefactor": 13.1}, {"step": "RuCl* → Ru* + Cl*", "rev-vdW-DF2": [0.26, 0.54, 6.6, 7.6, 8.3], "r²SCAN+rVV10": [0.22, 0.55, 6.5, 7.6, 8.3], "optB88-vdW": [0.29, 0.55, 6.6, 7.6, 8.3], "RPBE": [0.52, 0.76, 4.3, 5.7, 6.7], "bonds_at_the_saddle": "Ru–Cl 2.88 Å", "log10_prefactor": 12.4}, {"step": "AlH(CH3)* + Cl* → AlH(CH3)Cl*", "rev-vdW-DF2": [0.16, 0.24, 9.9, 10.4, 10.7], "r²SCAN+rVV10": [0.2, 0.28, 9.5, 10.1, 10.4], "optB88-vdW": [0.1, 0.21, 10.3, 10.7, 10.9], "RPBE": [0.07, 0.2, 10.4, 10.8, 11.0], "bonds_at_the_saddle": "Al–Cl 2.64 Å", "log10_prefactor": 12.5}, {"step": "AlH(CH3)Cl* → AlH(CH3)Cl(g)", "rev-vdW-DF2": [2.92, 2.92, -13.2, -7.9, -4.3], "r²SCAN+rVV10": [3.28, 3.28, -17.1, -11.1, -7.0], "optB88-vdW": [2.82, 2.82, -12.2, -7.1, -3.6], "RPBE": [2.11, 2.11, -4.6, -0.9, 1.7], "log10_prefactor": 17.7}, {"step": "CO* → CO(g)", "times": "3", "rev-vdW-DF2": [2.26, 2.26, -7.7, -3.7, -0.9], "r²SCAN+rVV10": [2.42, 2.42, -9.4, -5.1, -2.1], "optB88-vdW": [2.2, 2.2, -7.1, -3.2, -0.5], "RPBE": [1.9, 1.9, -3.9, -0.5, 1.8], "log10_prefactor": 16.2}, {"step": "Ru* → Ru(s)", "reaction_energy_eV": {"rev-vdW-DF2": -1.53, "r²SCAN+rVV10": -1.58, "optB88-vdW": -1.46, "RPBE": -1.42}}, {"step": "1/6 Ru(s) + Al* → 1/6 RuAl6(s)", "times": "6", "reaction_energy_eV": {"rev-vdW-DF2": 0.51, "r²SCAN+rVV10": 0.47, "optB88-vdW": 0.54, "RPBE": 0.26}}, {"step": "4/11 RuAl6(s) → 1/11 Ru4Al13(s) + Al*", "times": "11/4", "reaction_energy_eV": {"rev-vdW-DF2": -0.85, "r²SCAN+rVV10": -0.86, "optB88-vdW": -0.9, "RPBE": -0.61}}, {"step": "1/5 Ru4Al13(s) → 4/5 RuAl2(s) + Al*", "times": "5/4", "reaction_energy_eV": {"rev-vdW-DF2": -0.8, "r²SCAN+rVV10": -0.78, "optB88-vdW": -0.8, "RPBE": -0.56}}]}, {"dose": "AlH(CH3)2", "sum": "4 AlH(CH3)2(g) + AlHCl* → AlH(CH3)Cl(g) + AlH2(CH3)* + 3 Al* + 7 H2(g) + 3 C2H2*", "steps": [{"step": "AlH(CH3)2(g) → AlH(CH3)2*", "times": "4", "rev-vdW-DF2": [-2.81, 0.0, 3.7, 4.8, 4.9], "r²SCAN+rVV10": [-3.19, 0.0, 2.7, 4.1, 4.8], "optB88-vdW": [-2.68, 0.0, 3.6, 4.7, 4.9], "RPBE": [-1.97, 0.0, 4.6, 5.0, 4.9]}, {"step": "AlH(CH3)2* → AlH(CH3)* + CH3*", "times": "4", "rev-vdW-DF2": [-0.41, 0.06, 12.1, 12.2, 12.3], "r²SCAN+rVV10": [-0.47, 0.07, 12.0, 12.1, 12.2], "optB88-vdW": [-0.32, 0.07, 12.0, 12.1, 12.2], "RPBE": [-0.29, 0.07, 12.0, 12.1, 12.2], "bonds_at_the_saddle": "Al–C 2.26 Å", "log10_prefactor": 12.8}, {"step": "AlH(CH3)* → Al(CH3)* + H*", "times": "2", "rev-vdW-DF2": [0.09, 0.09, 12.1, 12.3, 12.5], "r²SCAN+rVV10": [0.07, 0.07, 12.3, 12.5, 12.6], "optB88-vdW": [0.11, 0.11, 11.9, 12.2, 12.4], "RPBE": [0.11, 0.11, 11.9, 12.1, 12.3], "bonds_at_the_saddle": "Al–H 2.50 Å", "log10_prefactor": 13.1}, {"step": "AlHCl* → AlCl* + H*", "rev-vdW-DF2": [0.06, 0.06, 12.3, 12.5, 12.6], "r²SCAN+rVV10": [0.06, 0.06, 12.3, 12.5, 12.6], "optB88-vdW": [0.08, 0.08, 12.1, 12.3, 12.5], "RPBE": [0.09, 0.09, 12.0, 12.2, 12.4], "bonds_at_the_saddle": "Al–H 2.45 Å", "log10_prefactor": 13.0}, {"step": "Al(CH3)* → Al* + CH3*", "times": "2", "rev-vdW-DF2": [0.32, 0.88, 2.7, 4.2, 5.3], "r²SCAN+rVV10": [0.33, 0.97, 1.7, 3.4, 4.7], "optB88-vdW": [0.43, 0.94, 2.0, 3.7, 4.9], "RPBE": [0.76, 1.21, -0.9, 1.3, 2.9], "bonds_at_the_saddle": "Al–C 2.45 Å", "log10_prefactor": 12.0}, {"step": "AlCl* → Al* + Cl*", "rev-vdW-DF2": [0.32, 0.64, 5.6, 6.8, 7.6], "r²SCAN+rVV10": [0.36, 0.77, 4.3, 5.7, 6.7], "optB88-vdW": [0.38, 0.66, 5.5, 6.7, 7.5], "RPBE": [0.73, 0.93, 2.5, 4.2, 5.5], "bonds_at_the_saddle": "Al–Cl 2.44 Å", "log10_prefactor": 12.5}, {"step": "AlH(CH3)* + Cl* → AlH(CH3)Cl*", "values": "as above"}, {"step": "AlH(CH3)Cl* → AlH(CH3)Cl(g)", "values": "as above"}, {"step": "CH3* → CH2* + H*", "times": "6", "rev-vdW-DF2": [-0.27, 0.3, 10.8, 11.2, 11.5], "r²SCAN+rVV10": [-0.37, 0.31, 10.6, 11.1, 11.4], "optB88-vdW": [-0.24, 0.33, 10.4, 10.9, 11.2], "RPBE": [-0.24, 0.32, 10.6, 11.1, 11.4], "bonds_at_the_saddle": "C–H 1.59 Å", "log10_prefactor": 13.8}, {"step": "CH2* → CH* + H*", "times": "6", "rev-vdW-DF2": [-0.67, 0.2, 11.9, 12.1, 12.3], "r²SCAN+rVV10": [-0.82, 0.18, 12.1, 12.3, 12.4], "optB88-vdW": [-0.6, 0.26, 11.2, 11.5, 11.8], "RPBE": [-0.61, 0.24, 11.5, 11.7, 12.0], "bonds_at_the_saddle": "C–H 1.40 Å", "log10_prefactor": 13.9}, {"step": "AlH(CH3)* + H* → AlH2(CH3)*", "rev-vdW-DF2": [-0.02, 0.01, 13.0, 13.1, 13.1], "r²SCAN+rVV10": [0.01, 0.04, 13.0, 13.1, 13.1], "optB88-vdW": [-0.03, 0.0, 13.0, 13.1, 13.1], "RPBE": [-0.05, 0.0, 13.0, 13.1, 13.1], "bonds_at_the_saddle": "Al–H 2.44 Å", "log10_prefactor": 13.1}, {"step": "2 CH* → C2H2*", "times": "3", "rev-vdW-DF2": [0.08, 1.38, -2.6, 0.0, 1.8], "r²SCAN+rVV10": [0.22, 1.51, -4.0, -1.2, 0.8], "optB88-vdW": [0.03, 1.34, -2.1, 0.4, 2.2], "RPBE": [0.1, 1.41, -2.9, -0.3, 1.6], "bonds_at_the_saddle": "C–C 2.08 Å", "log10_prefactor": 12.1}, {"step": "2 H* → H2*, with no saddle by assumption", "times": "7", "note": "Many starts of H2* fell apart as they relaxed on the learned potential PET-MAD, so the simulation lets it split and rejoin with no saddle, beside any path that has one. DFT didn't test that.", "reaction_energy_eV": {"rev-vdW-DF2": 0.52, "r²SCAN+rVV10": 0.66, "optB88-vdW": 0.5, "RPBE": 0.49}}, {"step": "H2* → H2(g)", "times": "7", "rev-vdW-DF2": [0.78, 0.78, 6.4, 7.8, 8.7], "r²SCAN+rVV10": [0.94, 0.94, 4.7, 6.4, 7.5], "optB88-vdW": [0.69, 0.69, 7.4, 8.6, 9.4], "RPBE": [0.56, 0.56, 8.7, 9.7, 10.4], "log10_prefactor": 14.7}]}]}, "competing_reactions": {"fastest_steps_of_each_reactant_and_ligand": {"RuCl2(CO)3*": [{"step": "RuCl2(CO)3* → RuCl(CO)3* + Cl*, with no saddle by assumption", "note": "Many starts of RuCl2(CO)3* fell apart as they relaxed on the learned potential PET-MAD, so the simulation lets it split and rejoin with no saddle, beside any path that has one. DFT didn't test that.", "reaction_energy_eV": {"rev-vdW-DF2": -0.77, "r²SCAN+rVV10": -0.86, "optB88-vdW": -0.69, "RPBE": -0.5}}, {"step": "RuCl2(CO)3* → RuCl(CO)3* + Cl*", "rev-vdW-DF2": [-0.77, 0.1, 11.0, 11.2, 11.3], "r²SCAN+rVV10": [-0.86, 0.07, 11.4, 11.5, 11.5], "optB88-vdW": [-0.69, 0.14, 10.7, 10.9, 11.0], "RPBE": [-0.5, 0.13, 10.8, 11.0, 11.1], "bonds_at_the_saddle": "Ru–Cl 3.21 Å", "log10_prefactor": 12.1}, {"step": "RuCl2(CO)3* → RuCl2(CO)2* + CO*", "rev-vdW-DF2": [-0.78, 0.3, 9.9, 10.4, 10.8], "r²SCAN+rVV10": [-0.83, 0.33, 9.5, 10.1, 10.6], "optB88-vdW": [-0.76, 0.28, 10.0, 10.6, 10.9], "RPBE": [-0.75, 0.25, 10.4, 10.8, 11.2], "bonds_at_the_saddle": "Ru–C 2.65 Å", "log10_prefactor": 13.1}, {"step": "RuCl2(CO)3* → RuCl2(CO)3(g)", "rev-vdW-DF2": [4.9, 4.9, -32.5, -23.4, -17.1], "r²SCAN+rVV10": [5.56, 5.56, -39.5, -29.2, -22.0], "optB88-vdW": [4.66, 4.66, -29.9, -21.3, -15.3], "RPBE": [2.7, 2.7, -9.1, -4.1, -0.6], "log10_prefactor": 19.6}], "AlH(CH3)2*": [{"step": "AlH(CH3)2* → Al(CH3)2* + H*", "rev-vdW-DF2": [-0.1, 0.3, 11.8, 12.3, 12.6], "r²SCAN+rVV10": [-0.13, 0.41, 10.6, 11.3, 11.8], "optB88-vdW": [-0.07, 0.24, 12.3, 12.7, 13.0], "RPBE": [-0.05, 0.23, 12.5, 12.9, 13.1], "bonds_at_the_saddle": "Al–H 2.46 Å", "log10_prefactor": 14.9}, {"step": "AlH(CH3)2* → AlH(CH3)* + CH3*", "values": "as above"}, {"step": "AlH(CH3)2* → AlH(CH3)2(g)", "rev-vdW-DF2": [2.81, 2.81, -11.5, -6.5, -3.0], "r²SCAN+rVV10": [3.19, 3.19, -15.6, -9.9, -5.8], "optB88-vdW": [2.68, 2.68, -10.1, -5.4, -2.0], "RPBE": [1.97, 1.97, -2.6, 0.9, 3.3], "log10_prefactor": 18.2}], "CO*": [{"step": "CO* → C* + O*", "rev-vdW-DF2": [-0.01, 1.72, -5.9, -2.8, -0.6], "r²SCAN+rVV10": [-0.24, 1.76, -6.2, -3.1, -0.8], "optB88-vdW": [0.01, 1.74, -6.1, -3.0, -0.8], "RPBE": [0.45, 2.13, -10.2, -6.3, -3.6], "bonds_at_the_saddle": "C–O 1.71 Å", "log10_prefactor": 12.4}, {"step": "CO* → CO(g)", "values": "as above"}], "CH3*": [{"step": "CH3* → CH2* + H*", "values": "as above"}, {"step": "CH3* → CH3(g)", "rev-vdW-DF2": [2.2, 2.2, -6.2, -2.2, 0.5], "r²SCAN+rVV10": [2.17, 2.17, -5.8, -1.9, 0.8], "optB88-vdW": [2.08, 2.08, -4.8, -1.1, 1.5], "RPBE": [1.58, 1.58, 0.4, 3.2, 5.2], "log10_prefactor": 17.1}]}, "the_precursor_alone": {"about": "One dose and purge of the precursor on the clean face at 400 °C, in rev-vdW-DF2's simulation.", "gases_given_off_less_taken_up_per_nm2": {"CO(g)": 85, "RuCl2(CO)3(g)": -26, "Cl2(g)": 13, "AlCl3(g)": 7.5, "[RuCl2(CO)3]2(g)": -1.1, "RuCl3(g)": 0.03}, "left_on_each_nm2": {"Cl*": 8.1}, "doubt": "For its gases to leave at 400 °C, the model's crowding has to weaken their binding: Cl2's by at least 2.3 eV. On a real face they may stay, or react in another way.", "one_of_its_routes": "RuCl2(CO)3(g) → Ru(s) + Cl2(g) + 3 CO(g)", "steps": [{"step": "RuCl2(CO)3(g) → RuCl2(CO)3*", "rev-vdW-DF2": [-4.9, 0.0, 1.3, 2.9, 3.6], "r²SCAN+rVV10": [-5.56, 0.0, 0.2, 2.0, 3.1], "optB88-vdW": [-4.66, 0.0, 0.9, 2.5, 3.5], "RPBE": [-2.7, 0.0, 3.7, 3.7, 3.6]}, {"step": "RuCl2(CO)3* → RuCl2(CO)2* + CO*", "values": "as above"}, {"step": "RuCl2(CO)2* → RuCl2(CO)* + CO*", "rev-vdW-DF2": [0.0, 0.32, 9.7, 10.3, 10.7], "r²SCAN+rVV10": [0.15, 0.42, 8.6, 9.3, 9.9], "optB88-vdW": [-0.1, 0.26, 10.3, 10.7, 11.1], "RPBE": [-0.29, 0.24, 10.5, 10.9, 11.3], "bonds_at_the_saddle": "Ru–O 2.73 Å", "log10_prefactor": 13.1}, {"step": "RuCl2(CO)* → RuCl2* + CO*", "rev-vdW-DF2": [-0.17, 0.34, 9.2, 9.8, 10.3], "r²SCAN+rVV10": [-0.09, 0.32, 9.4, 10.0, 10.4], "optB88-vdW": [-0.24, 0.33, 9.2, 9.9, 10.3], "RPBE": [-0.5, 0.23, 10.3, 10.7, 11.0], "bonds_at_the_saddle": "Ru–C 2.96 Å", "log10_prefactor": 12.8}, {"step": "RuCl2* → RuCl* + Cl*", "rev-vdW-DF2": [-0.27, 0.41, 8.0, 8.8, 9.3], "r²SCAN+rVV10": [-0.23, 0.38, 8.4, 9.1, 9.6], "optB88-vdW": [-0.25, 0.41, 8.1, 8.8, 9.4], "RPBE": [-0.36, 0.39, 8.3, 9.0, 9.5], "bonds_at_the_saddle": "Ru–Cl 3.33 Å", "log10_prefactor": 12.4}, {"step": "RuCl* → Ru* + Cl*", "values": "as above"}, {"step": "CO* → CO(g)", "times": "3", "values": "as above"}, {"step": "2 Cl* → Cl2(g)", "note": "No minimum was found for Cl2*, whose pieces stand for it.", "rev-vdW-DF2": [4.57, 4.57, -32.3, -24.0, -18.1], "r²SCAN+rVV10": [5.01, 5.01, -37.1, -27.9, -21.5], "optB88-vdW": [4.54, 4.54, -32.1, -23.8, -18.0], "RPBE": [3.67, 3.67, -22.8, -16.1, -11.4], "log10_prefactor": 16.2}, {"step": "Ru* → Ru(s)", "values": "as above"}]}, "by_thermodynamics": {"about": "Each reactant's most favourable overall reaction by itself or with the film, whatever its rate, among the calculated solids and this network's gases, by rev-vdW-DF2's free energy at 300 °C.", "[RuCl2(CO)3]2": {"reaction": "16/3 RuAl(s) + [RuCl2(CO)3]2(g) → 2 Al2O3(s) + 4/3 AlCl3(s) + 22/3 Ru(s) + 6 C(s)", "electronic energy, and free energy at 200, 300 and 400 °C with each gas at 1 bar, in eV": {"rev-vdW-DF2": [-20.79, -18.27, -17.77, -17.25], "r²SCAN+rVV10": [-21.89, -19.38, -18.87, -18.35], "optB88-vdW": [-21.85, -19.33, -18.83, -18.31], "RPBE": [-14.06, -11.54, -11.04, -10.51]}, "agreement": "The functionals agree on the sign at 300 °C, where they differ by up to 7.83 eV, or 47% of its mean size."}, "AlH(CH3)2": {"reaction": "2 RuAl(s) + AlH(CH3)2(g) → Ru2Al3(s) + 1/4 C(s) + 7/4 CH4(g)", "electronic energy, and free energy at 200, 300 and 400 °C with each gas at 1 bar, in eV": {"rev-vdW-DF2": [-2.38, -2.33, -2.35, -2.35], "r²SCAN+rVV10": [-2.65, -2.59, -2.61, -2.62], "optB88-vdW": [-2.22, -2.17, -2.18, -2.19], "RPBE": [-2.33, -2.28, -2.3, -2.3]}, "agreement": "The functionals agree on the sign at 300 °C, where they differ by up to 0.43 eV, or 18% of its mean size."}}, "decomposition_in_the_gas": {"method": "Single points in Gaussian bases in our DFT code, on PBE0-D3(BJ) structures, for the single steps that a search with the learned potential OrbMol-v2 found likeliest. Saddles have transition-state theory's rates, and bonds that break without one a ceiling, from rejoining at every collision. The rates are for 10 Pa of the vapour in 100 Pa of N2, and are forward ones alone, so less is lost where the products rejoin. Surfaces, chains and routes of several steps aren't counted, and can be far faster. Against 5 measured rates of silanes' and aluminium alkyls' eliminations at high pressure, the rates were off by a mean factor of 18.1 in ωB97M-V, 19.8 in PBE0-D3(BJ) and 86.0 in r²SCAN-D4. As free-energy barriers, in ωB97M-V, 8 differences between them of over 0.2 eV (0.68 on average) were 29% off, and 100% had the right sign. So ωB97M-V missed our pass mark (tenfold, with differences under 50% off and 85% right in sign). No transition metal's rate was checked, nor the slowing at low pressure. These rates aren't in the simulation.", "[RuCl2(CO)3]2": {"fastest_at_400_°C": "Ru2Cl4(CO)6 → Ru2Cl4(CO)5 + CO", "doubts": ["Some of these results are doubtful; see the notes after them."], "log10 of a ceiling on the calculated channels' forward rate per second at 200, 300 and 400 °C": {"ωB97M-V": [6.9, 6.8, 6.8], "PBE0-D3(BJ)": [6.9, 6.8, 6.4], "r²SCAN-D4": [6.8, 6.8, 6.2], "ωB97M(2)": [6.9, 6.8, 6.8], "CCSD(T)": [6.9, 6.8, 6.8]}, "note": "The rate also counts the bridged molecule's own channels, which fade as it splits, so it can fall with temperature.", "notes_on_the_results": {"doubts": ["The splitting of Ru2Cl4(CO)6 isn't counted as decomposition. In ωB97M-V, under 0.1% of the formula units in 10 Pa are single RuCl2(CO)3 at 100 °C, and 6.03% at 400 °C. The total lacks their reactions with each other, and the oligomers' own channels, but for a neutral ligand's loss."]}}, "AlH(CH3)2": {"fastest_at_400_°C": "AlH(CH3)2 → AlH(CH3) + CH3", "log10 of a ceiling on the calculated channels' forward rate per second at 200, 300 and 400 °C": {"ωB97M-V": [-20.9, -14.0, -9.5], "PBE0-D3(BJ)": [-19.9, -12.5, -7.8], "r²SCAN-D4": [-18.8, -11.5, -6.9], "ωB97M(2)": [-21.1, -13.9, -9.3], "CCSD(T)": [-20.2, -13.2, -8.7]}, "notes_on_the_results": {"doubts": ["The splitting of Al2H2(CH3)4 or Al3H3(CH3)6 isn't counted as decomposition. In ωB97M-V, under 0.1% of the formula units in 10 Pa are single AlH(CH3)2 at 100 °C, and 99.9% at 400 °C. The total lacks their reactions with each other, and the oligomers' own channels."]}}}}, "simulated_growth": {"about": "Simulated every 25 °C. Growth is the metal's atoms a nm² in the last cycle, and counts from 0.15. It's unlimited, as in chemical vapour deposition, if it's over 30 or if a dose of the precursor by itself still deposits over a quarter as much after 200 to 1,900 s of it, on the shared steps, which lack any traps or routes that this cycle's add. That deposit may then still be changing, by tenfold or more. What one reactant deposits otherwise is named at about that share, and etching is a net loss of the metal. Such rates assume an endless supply of gas. Self-limited growth needn't be saturated, since the cycle may clear the residues that stop a reactant by itself. A window is where growth is self-limited, the metal's share of the deposit is within 9 at.% of the film's, the precursor doesn't go on depositing with its residues, and no foreign solid is named. One is named only if it's favoured at the end of every dose (in unlimited growth, of the precursor's), among the elements and the incomplete set of compounds, nearly all binary, that were calculated. The face also has to hold over one atom a nm² of each of its foreign elements, even if only in whole ligands, so a solid may be favoured within a window too. Of several, the one that gains most for each of its atoms is named, though another may be more stable. Where the cycles swing, and no solid passes that test in all of them, one that passes it in over half of them is named. Wherever growth passed those tests as self-limited, up to five cycles were also run with the precursor's dose 100 times as long, and likewise with that of any co-reactant with Al or Zn. The precursor's part of a deposit is its metal, and that co-reactant's is all the rest. Unless that part was then under 4.5 atoms a nm², or under 7.5 times the usual growth, whole runs followed with the dose 10 and 100 times as long, and one that swings gives its mean. A rise from one length to the next is steep if each usual dose's length adds over 0.15 atoms a nm², and over a quarter of the usual growth. Growth doesn't count as self-limited where that part passes 45 atoms a nm² (80 for the precursor on a metal, with a co-reactant of Si or B, or with one of Al or Zn where the precursor alone deposits under 0.15) with or after a steep rise, even if it then levels off. Where the hundredfold dose gave under 45, but over 13.5 and over 22.5 times the usual growth, a dose 1,000 times as long was run too, which counts only if its own rise is steep. All those runs start from the clean face, which a longer dose can poison sooner, so a rise can be missed. The amounts are given up to 400 °C, and not for the further runs. All four functionals put every checked deposition from a halide, a carbonyl or RuO4 too far uphill, by about half of its enthalpy's mean size, so a lack of growth, or etching, may be false even where they agree.", "doubt": "Any metal from the precursor by itself grows at this compound face's rates, though it would soon cover the face, so such growth may be false. The precursor's carbon has no sink in the model's main runs, so any that stays shuts the face, and limits the growth by assumption. A lack of deposition by the precursor alone, or a window's upper end, is therefore no sign that it's stable. In the other limit, if its carbon can also become graphite with no barrier, which may be too easy, the precursor alone first goes on depositing at 300 °C in rev-vdW-DF2. Only bare C atoms and chains become graphite, so any other fragments can jam the face, and delay that by over 100 K. RuCl3 (which is assumed to be as volatile as RuI3) leaves as fast as its vapour pressure in the model allows at 425 to 525 °C in rev-vdW-DF2; 375 to 625 °C in r²SCAN+rVV10; 425 to 500 °C in optB88-vdW. That rate is an upper bound, and the pressure can be several powers of ten off, so any etching, onset or end of growth there is unsure. At 150 °C in optB88-vdW; 225 °C in RPBE the cycles don't settle, but swing, and their mean is given. Such swings need the model's uniform layer, and may not be real. In rev-vdW-DF2 at 150 to 400 °C a dose converts or removes nearly all of the main solid in the one layer within reach, so with a deeper reach it might go on.", "rev-vdW-DF2": {"outcomes": {"50 to 75 °C": "no growth of RuAl, with solid C favoured", "100 to 125 °C": "growth, off the film's composition, with solid C favoured; the co-reactant by itself, from the clean face, goes on depositing its own metal", "150 °C": "growth, off the film's composition, with solid C favoured; a dose converts or removes nearly all of the main solid within reach, so the amounts may depend on that assumed depth; the co-reactant by itself, from the clean face, goes on depositing its own metal", "175 °C": "unlimited growth, off the film's composition, with solid C favoured; a dose converts or removes nearly all of the main solid within reach, so the amounts may depend on that assumed depth; the co-reactant by itself, from the clean face, goes on depositing its own metal", "200 to 225 °C": "unlimited growth, off the film's composition; a dose converts or removes nearly all of the main solid within reach, so the amounts may depend on that assumed depth; the co-reactant by itself, from the clean face, goes on depositing its own metal", "250 to 425 °C": "unlimited growth, off the film's composition, with solid C favoured; a dose converts or removes nearly all of the main solid within reach, so the amounts may depend on that assumed depth; the co-reactant by itself, from the clean face, goes on depositing its own metal", "450 to 650 °C": "unlimited growth, off the film's composition, with solid C favoured; the co-reactant by itself, from the clean face, goes on depositing its own metal"}, "°C": [100, 150, 200, 250, 300, 350, 400], "Ru in a cycle": [0.3, 16, 53, 54, 54, 55, 59], "Al in a cycle": [0.63, 34, 290, 1700, 9400, 39000, 130000], "Ru from the precursor alone, with no sink for its carbon": [0, 0, 0, 0.017, 0.21, 1.9, 13], "Ru from the precursor alone, if its residues can form solids, and its carbon graphite, with no barrier": [0, 0, 0, 0.017, 0.21, 1.9, 13], "atoms from AlH(CH3)2 alone, in one dose after a long exposure of the clean face": [0.39, 11, 170, 1600, 9300, 39000, 130000], "still_changing_in_the_last_cycle": "75 °C", "C left in broken ligands by its first dose": [0, 0, 0, 0, 0, 0, 0], "at_75_°C_where_the_cycles_give_no_growth": {"left_on_each_nm2": {"H*": 7.9, "Al*": 7.9, "AlH2(CH3)*": 7.7, "C2H2*": 2.4}, "most_limiting_step": "The face is still slowly filling with C, of which the doses remove less than they bring."}}, "r²SCAN+rVV10": {"outcomes": {"50 to 125 °C": "no growth of RuAl, with solid C favoured", "150 °C": "growth, off the film's composition, with solid C favoured; the co-reactant by itself, from the clean face, goes on depositing its own metal", "175 to 200 °C": "growth, off the film's composition, with solid C favoured; a dose converts or removes nearly all of the main solid within reach, so the amounts may depend on that assumed depth; the co-reactant by itself, from the clean face, goes on depositing its own metal", "225 °C": "unlimited growth, off the film's composition, with solid C favoured; a dose converts or removes nearly all of the main solid within reach, so the amounts may depend on that assumed depth; the co-reactant by itself, from the clean face, goes on depositing its own metal", "250 to 300 °C": "unlimited growth, off the film's composition; a dose converts or removes nearly all of the main solid within reach, so the amounts may depend on that assumed depth; the co-reactant by itself, from the clean face, goes on depositing its own metal", "325 to 500 °C": "unlimited growth, off the film's composition, with solid C favoured; a dose converts or removes nearly all of the main solid within reach, so the amounts may depend on that assumed depth; the co-reactant by itself, from the clean face, goes on depositing its own metal", "525 to 650 °C": "unlimited growth, off the film's composition, with solid C favoured; the co-reactant by itself, from the clean face, goes on depositing its own metal"}, "°C": [100, 150, 200, 250, 300, 350, 400], "Ru in a cycle": [0, 0.3, 20, 54, 56, 55, 55], "Al in a cycle": [0.0061, 0.6, 12, 240, 1600, 9300, 40000], "Ru from the precursor alone, with no sink for its carbon": [0.021, 0, 0, 0, 0.01, 0.12, 1.0], "Ru from the precursor alone, if its residues can form solids, and its carbon graphite, with no barrier": [0.021, 0, 0, 0, 0.01, 0.12, 1.0], "atoms from AlH(CH3)2 alone, in one dose after a long exposure of the clean face": [0, 0.48, 15, 190, 1600, 9200, 39000], "still_changing_in_the_last_cycle": "125 to 150 °C", "C left in broken ligands by its first dose": [0, 0, 0, 0, 0, 0, 0], "at_125_°C_where_the_cycles_give_no_growth": {"left_on_each_nm2": {"AlH2(CH3)*": 10, "H*": 7.9, "C2H2*": 7.2, "Ru(CO)3*": 0.45}, "most_limiting_step": "None was found within a few cycles, but making RuCl2(CO)3* → RuCl(CO)3* + Cl* ten times faster both ways helps later. Over the last 20 of 200 more cycles the mean growth is 0.025 with that haste, and 0.015 without. No other step was followed so long."}}, "optB88-vdW": {"outcomes": {"50 to 75 °C": "no growth of RuAl, with solid C favoured", "100 °C": "self-limited growth, with solid C favoured; a dose converts or removes nearly all of the main solid within reach, so the amounts may depend on that assumed depth", "125 °C": "growth, off the film's composition, with solid C favoured; the deposit rises steeply with a longer dose of AlH(CH3)2, to several layers", "150 °C": "unlimited growth, with solid C favoured; a dose converts or removes nearly all of the main solid within reach, so the amounts may depend on that assumed depth", "175 °C": "unlimited growth, off the film's composition; a dose converts or removes nearly all of the main solid within reach, so the amounts may depend on that assumed depth; the co-reactant by itself, from the clean face, goes on depositing its own metal", "200 to 475 °C": "unlimited growth, off the film's composition, with solid C favoured; a dose converts or removes nearly all of the main solid within reach, so the amounts may depend on that assumed depth; the co-reactant by itself, from the clean face, goes on depositing its own metal", "500 to 650 °C": "unlimited growth, off the film's composition, with solid C favoured; the co-reactant by itself, from the clean face, goes on depositing its own metal"}, "°C": [100, 150, 200, 250, 300, 350, 400], "Ru in a cycle": [1.6, 32, 49, 51, 52, 52, 53], "Al in a cycle": [2.1, 34, 220, 960, 4900, 19000, 59000], "Ru from the precursor alone, with no sink for its carbon": [0, 0, 0, 0, 0.051, 0.46, 3.4], "Ru from the precursor alone, if its residues can form solids, and its carbon graphite, with no barrier": [0, 0, 0, 0, 0.051, 0.46, 3.4], "atoms from AlH(CH3)2 alone, in one dose after a long exposure of the clean face": [0.19, 5.8, 89, 820, 4800, 19000, 58000], "atoms a nm² in a cycle with longer doses of [RuCl2(CO)3]2": {"100 °C, where a longer dose's amounts are still changing": {"times as long": [1, 10, 100], "Ru": [1.6, 4.9, 15], "Al": [2.1, 4.9, 1.5]}}, "atoms a nm² in a cycle with longer doses of AlH(CH3)2": {"100 °C": {"times as long": [1, 10, 100], "Ru": [1.6, 2.0, 1.6], "Al": [2.1, 4.7, 15]}, "125 °C": {"times as long": [1, 10, 100], "Ru": [11, 13, 23], "Al": [5.2, 38, 160]}}, "still_changing_in_the_last_cycle": "75 °C", "where_the_layer_swings_from_cycle_to_cycle_so_that_the_last_ones'_mean_is_given": "150 °C", "C left in broken ligands by its first dose": [0, 0, 0, 0, 0, 0, 0], "at_75_°C_where_the_cycles_give_no_growth": {"left_on_each_nm2": {"C2H2*": 8.4, "Al*": 7.9, "AlH2(CH3)*": 6.5, "H*": 5.0}, "most_limiting_step": "C2H2* → C2H2(g), in the dose and purge of AlH(CH3)2. Its barrier on the bare face is 3.03 eV. Made ten times faster both ways, it raises the growth a few cycles later from 0.11 to 0.21, the most of 24 tried that pile up no residue. Over the last 20 of 200 more cycles the mean growth is 0.19 with that haste, and 0.11 without."}}, "RPBE": {"outcomes": {"50 °C": "no growth of RuAl, with solid C favoured", "75 °C": "self-limited growth, with solid C favoured", "100 to 175 °C": "self-limited growth, off the film's composition, with solid C favoured", "200 °C": "growth, off the film's composition, with solid C favoured; a dose converts or removes nearly all of the main solid within reach, so the amounts may depend on that assumed depth; the co-reactant by itself, from the clean face, goes on depositing its own metal", "225 °C": "unlimited growth, with solid C favoured; a dose converts or removes nearly all of the main solid within reach, so the amounts may depend on that assumed depth; the co-reactant by itself, from the clean face, goes on depositing its own metal", "250 to 500 °C": "unlimited growth, off the film's composition, with solid C favoured; a dose converts or removes nearly all of the main solid within reach, so the amounts may depend on that assumed depth; the co-reactant by itself, from the clean face, goes on depositing its own metal", "525 to 650 °C": "unlimited growth, off the film's composition, with solid C favoured; the co-reactant by itself, from the clean face, goes on depositing its own metal"}, "°C": [100, 150, 200, 250, 300, 350, 400], "Ru in a cycle": [9.4, 12, 18, 45, 49, 51, 54], "Al in a cycle": [0, 0.75, 6.7, 130, 500, 1000, 2200], "Ru from the precursor alone, with no sink for its carbon": [0, 0.0086, 0.042, 0.16, 0.55, 2.4, 8.1], "Ru from the precursor alone, if its residues can form solids, and its carbon graphite, with no barrier": [0, 0.0086, 0.042, 0.16, 0.55, 2.4, 8.1], "atoms from AlH(CH3)2 alone, in one dose after a long exposure of the clean face": [0, 0.35, 10, 140, 390, 860, 2100], "atoms a nm² in a cycle with longer doses of [RuCl2(CO)3]2": {"75 °C": {"times as long": [1, 10, 100], "Ru": [0.52, 7.7, 12], "Al": [0.37, 0.07, 0.12]}}, "atoms a nm² in a cycle with longer doses of AlH(CH3)2": {"175 °C": {"times as long": [1, 10, 100], "Ru": [14, 21, 44], "Al": [1.7, 15, 180]}}, "where_the_layer_swings_from_cycle_to_cycle_so_that_the_last_ones'_mean_is_given": "225 °C", "C left in broken ligands by its first dose": [0, 0, 0, 0, 0, 0, 0], "at_50_°C_where_the_cycles_give_no_growth": {"left_on_each_nm2": {"CH*": 5.3, "AlH2(CH3)*": 4.4, "AlH(CH3)*": 2.8, "C2H2*": 2.3}}}, "rev-vdW-DF2, if every adsorbate crowds every other": {"50 to 250 °C": "no growth of RuAl, with solid C favoured", "275 °C": "self-limited growth, off the film's composition, with solid C favoured; a dose converts or removes nearly all of the main solid within reach, so the amounts may depend on that assumed depth", "300 °C": "self-limited growth, off the film's composition", "325 °C": "self-limited growth, off the film's composition, with solid C favoured; a dose converts or removes nearly all of the main solid within reach, so the amounts may depend on that assumed depth", "350 °C": "growth, off the film's composition, with solid C favoured; a dose converts or removes nearly all of the main solid within reach, so the amounts may depend on that assumed depth; the co-reactant by itself, from the clean face, goes on depositing its own metal", "375 °C": "unlimited growth, with solid C favoured; a dose converts or removes nearly all of the main solid within reach, so the amounts may depend on that assumed depth; the co-reactant by itself, from the clean face, goes on depositing its own metal", "400 °C": "unlimited growth, off the film's composition, with solid C favoured; a dose converts or removes nearly all of the main solid within reach, so the amounts may depend on that assumed depth; the co-reactant by itself, from the clean face, goes on depositing its own metal", "425 to 500 °C": "unlimited growth, off the film's composition; a dose converts or removes nearly all of the main solid within reach, so the amounts may depend on that assumed depth; the co-reactant by itself, from the clean face, goes on depositing its own metal", "525 to 650 °C": "unlimited growth, off the film's composition; the co-reactant by itself, from the clean face, goes on depositing its own metal"}, "rev-vdW-DF2, if a metal atom can join or leave the film with one halogen, as at a kink": {"50 to 75 °C": "no growth of RuAl, with solid C favoured", "100 to 125 °C": "growth, off the film's composition, with solid C favoured; the co-reactant by itself, from the clean face, goes on depositing its own metal", "150 °C": "growth, off the film's composition, with solid C favoured; a dose converts or removes nearly all of the main solid within reach, so the amounts may depend on that assumed depth; the co-reactant by itself, from the clean face, goes on depositing its own metal", "175 °C": "unlimited growth, off the film's composition, with solid C favoured; a dose converts or removes nearly all of the main solid within reach, so the amounts may depend on that assumed depth; the co-reactant by itself, from the clean face, goes on depositing its own metal", "200 to 225 °C": "unlimited growth, off the film's composition; a dose converts or removes nearly all of the main solid within reach, so the amounts may depend on that assumed depth; the co-reactant by itself, from the clean face, goes on depositing its own metal", "250 to 425 °C": "unlimited growth, off the film's composition, with solid C favoured; a dose converts or removes nearly all of the main solid within reach, so the amounts may depend on that assumed depth; the co-reactant by itself, from the clean face, goes on depositing its own metal", "450 to 650 °C": "unlimited growth, off the film's composition, with solid C favoured; the co-reactant by itself, from the clean face, goes on depositing its own metal"}}, "one_simulated_cycle": {"about": "Cycle 100 of rev-vdW-DF2's simulation at 100 °C, on each nm². Only the largest amounts are given.", "doses": [{"dose": "[RuCl2(CO)3]2", "gases_given_off_less_taken_up": {"CO(g)": 0.39, "C2H2(g)": 0.36, "H2(g)": 0.23, "AlH(CH3)Cl(g)": 0.2, "RuCl2(CO)3(g)": -0.13, "C2H4(g)": 0.089, "[RuCl2(CO)3]2(g)": -0.085}, "left_after_its_purge": {"Al*": 14, "H*": 7.9, "C2H2*": 7.8, "AlH2(CH3)*": 4.2, "AlH2Cl*": 2.5, "AlH(CH3)*": 0.91}, "change_in_solids": {"RuAl2(s)": 0.27, "Ru4Al13(s)": -0.032}}, {"dose": "AlH(CH3)2", "gases_given_off_less_taken_up": {"H2(g)": 1.5, "AlH(CH3)2(g)": -1.2, "CO(g)": 0.51, "AlH(CH3)Cl(g)": 0.4, "C2H4(g)": 0.27, "C2H2(g)": 0.18, "CH4(g)": 0.071}, "left_after_its_purge": {"Al*": 14, "C2H2*": 8.1, "H*": 7.9, "AlH2(CH3)*": 4.8, "AlH2Cl*": 2.4, "AlH(CH3)*": 0.73}, "change_in_solids": {"Ru4Al13(s)": 0.038}}]}, "simulated_window_up_to_400_°C": {"rev-vdW-DF2": "none", "r²SCAN+rVV10": "none", "optB88-vdW": "none", "RPBE": "none", "agreement": "No functional has one.", "rev-vdW-DF2, if every adsorbate crowds every other": "none", "rev-vdW-DF2, if the steps whose tops weren't found have no barrier": "none", "rev-vdW-DF2, if a metal atom can join or leave the film with one halogen, as at a kink": "none", "self-limited growth, without the window's other conditions": {"rev-vdW-DF2": "none", "r²SCAN+rVV10": "none", "optB88-vdW": "100 °C", "RPBE": "75 to 175 °C"}}}